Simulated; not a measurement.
{"formula": "Sc2IrAgC", "space_group": "P4/mmm", "property": "Bader charges", "method": {"name": "r²SCAN, with Bader's analysis of the density", "program": "our DFT code", "known_error": "In our tests on over 100 crystals, our DFT code's and VASP's mean charges of an element differed by 0.01 e in the median, and by about 0.3 e at most, in perchlorates, where our DFT code's match a calculation with all the electrons."}, "notes": ["A Bader charge is not an oxidation state: in a salt it's usually smaller, and in an alloy it also counts how the atoms share the space.", "Our own script averages the atoms' charges, and gives any maximum of the density on a bond between two like atoms of a non-metal or metalloid to those atoms.", "Electrons between the atoms, as in an electride, count as an atom's unless the density has a maximum there.", "The values leave out spin–orbit coupling."], "values": {"mean_charges_e": {"Sc": 1.66, "Ir": -0.73, "Ag": -1.09, "C": -1.5}, "mean_basin_volumes_Å3": {"Sc": 10.8, "Ir": 23.3, "Ag": 25.5, "C": 11.3}}, "structure": {"cell": {"a": 4.614, "c": 3.842}, "sites": [["Sc", "2e", 0, 0.5, 0.5], ["Ir", "1a", 0, 0, 0], ["Ag", "1c", 0.5, 0.5, 0], ["C", "1b", 0, 0, 0.5]], "relaxed_in": "r²SCAN", "starting_structure": "a calculated one from the Alexandria database"}, "ground_state": {"method": "r²SCAN", "program": "our DFT code", "energy_above_hull_meV_per_atom": 90, "magnetic_order": "none"}, "run_times": {"this_property": ["Our DFT code, r²SCAN single point with Bader charges (5 atoms, 1,024 k-points): 12 s on 4 vCPUs (AMD EPYC)."]}}